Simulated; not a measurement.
{"formula": "CuZn", "space_group": "Pm-3m", "property": "sound speeds, the Debye temperature, and rough estimates of the thermal conductivity", "method": {"name": "Christoffel's equation for sound, starting from the crystal as relaxed in optB88-vdW", "program": "VASP 6.6.1", "run_in": "optB88-vdW", "by_quantity": ["Debye temperature, longitudinal speed of sound, transverse speed of sound: optB88-vdW, from the elastic constants"], "in_general": "The elastic constants, from strained cells in the ground state's own method, give the speeds and the Debye temperature. Cahill's model gives the conductivity of a glass, and Slack's formula a rough one for the crystal, with no scattering calculated and the anharmonicity guessed from Poisson's ratio. In our test on 51 measured crystals, with r²SCAN's elastic constants, Slack's was typically off by a factor of 2.6, either way. The ground state's own program gives the stresses. Our own scripts fit the elastic constants to them, and apply the published formulas."}, "structure": {"cell": {"a": 2.961}, "sites": [["Cu", "1a", 0, 0, 0], ["Zn", "1b", 0.5, 0.5, 0.5]], "relaxed_in": "optB88-vdW", "starting_structure": "a measured one from the Crystallography Open Database"}, "values": {"longitudinal_sound_speed_of_a_polycrystal_in_km/s": 4.3, "shear_sound_speed_of_a_polycrystal_in_km/s": 1.84, "Debye_mean_of_the_sound_speeds_in_km/s": 1.8, "highest_sound_speed_in_any_direction_in_km/s": 5.11, "lowest_sound_speed_in_any_direction_in_km/s": 0.7, "acoustic_impedance_of_a_polycrystal_in_MRayl": 35.5, "Debye_temperature_from_the_elastic_constants_in_K": 229, "least_lattice_thermal_conductivity_at_300_K_by_Cahill's_model_in_W/(m_K)": 0.74, "lattice_thermal_conductivity_at_300_K_by_Slack's_formula_in_W/(m_K)": null}, "notes_on_the_results": {"notes": ["Sound, from the elastic constants by VASP's optB88-vdW: in a polycrystal 4.30 km/s lengthwise and 1.84 in shear, from a bulk modulus of 115 GPa, a shear modulus of 28.0 GPa and a density of 8.24 g/cm³. Its acoustic impedance is 35.5 MRayl.", "The three waves' speeds in km/s are 3.83, 3.02 and 3.02 along a. Over all directions they range from 0.70 to 5.11.", "Debye temperature: 229 K, from a mean speed of 1.80 km/s, which is over the single crystal's directions and weights the slowest waves most.", "Cahill's model gives 0.74 W/(m K) at 300 K for the conductivity that its lattice would have as a glass, which is roughly the least that it could have.", "In optB88-vdW it is a metal, whose electrons carry and scatter heat, so Slack's estimate is left out."]}, "run_times": {"this_calculation": ["The learned potential PET-OMat, finite-difference Hessian to precondition DFT's relaxation, 2 runs (2 atoms): 1 s each on 4 vCPUs (Intel Xeon).", "VASP, optB88-vdW relaxation in a fixed cell for the elastic constants, 2 runs (2 atoms, 28×28×28 k-mesh, 1 step): 3.4 min each on 16 vCPUs (Intel Xeon).", "Together these used 1.8 vCPU-hours."]}}